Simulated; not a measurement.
{"material": "amorphous Ga₂O₃", "defect": "Ga vacancy", "method": "These results are calculated by density functional theory, in the hybrid HSE06 unless a key names another functional. The film is modelled by 6 periodic cells, with no surface, which were chosen from 8 for a low energy and a wide gap. First the learned potential PET-MAD-S 1.6 quenched them from the melt at about 50 K/ps, with springs to keep hot anions from pairing. r²SCAN then aged each by keeping whichever of over 100 local disturbances lowered it, and r²SCAN+rVV10 relaxed it to zero stress. Plain r²SCAN then relaxed its atoms once more. Each site is a random Ga atom of a cell. The film only relaxes about the defect, and isn't melted or annealed with it. The search can move the defect by a bond or more, and to another place at each charge. Our plane-wave PAW DFT code relaxed each charge at fixed volume and spin, first in r²SCAN (500 eV) from distorted starts and from the neighbouring charges' structures, and then in HSE06 (450 eV) from the best of those, at the k-point (¼, ¼, ¼), with Γ too for the band edges. Spin–orbit coupling and zero-point motion are left out. Charged cells have Kumagai and Oba's correction, and vertical levels that of Gake et al., both in our own code, with the film's dielectric constants from perturbation theory in r²SCAN, at Γ in one to three of its cells.", "known_error": "In our tests, mostly on vacancies, H and main-group guests in oxides and nitrides, a site's thermodynamic level in HSE06 moved by 0.05 eV in VASP at the same structures (root mean square), by 0.2 in a cell four times as large, and by 0.2 with 60% more starts, which moved a mean of six sites by 0.1. Most hardly moved, and a few by 1 eV or more. Those starts moved HSE06's vertical levels by 0.4 eV, and formation energies in both HSE06 and r²SCAN by 0.2, apart from two sites in Si₃N₄. Where we compared them, HSE06's gaps of such cells lay from about 1.5 eV under measured ones (SiO₂ and AlN) to about 1 over (Nb₂O₅), so whether a level near an edge is in a real film's gap isn't settled.", "check_against_measurements": "In HSE06, eleven vertical levels in amorphous oxides were 0.9 eV from measured absorption, photoemission and detrapping energies (root mean square), which misses our bar of 0.6, though an absorption also has the attraction that these leave out. The error in a change was 1.2 eV, against 2.1 for predicting none. HSE06's thermodynamic levels in two silicate glasses failed against redox potentials in melts: under 80% of pairs were in order, and changes were worse than predicting none. A melt compensates each charge and these cells don't, and the errors follow the defect's charge, by about 1 eV for each unit.", "definitions": "A level is the Fermi level at which two relaxed charges are equal in energy, whatever barrier lies between them. A vertical level keeps the atoms of its first charge, and has no attraction between electron and hole. Each method's edges are its own highest filled and lowest empty levels of the same cell with nothing added. They can be tail states, and they and the film's own traps can lie on the miscoordinated atoms that a fast quench leaves. U is the level at which a charge gains an electron less that at which it loses one. It is given only at sites where every carrier is on or beside the defect, so its mean needn't be the difference of the mean levels. A carrier counts as spread if under about half of it lies in a sphere of 15 atoms' volume. So small a cell can't hold a shallow, hydrogen-like state. A state with no unpaired electron is spin-restricted. Each method has its own state of each charge, which is the lowest that it found, except that one with a spread carrier has to be 0.7 eV lower to count, and one with a carrier trapped elsewhere 0.5 eV. Charges that weren't tried can be lower, as the film itself can trap further carriers. A bond is any contact within 0.45 Å of the covalent radii's sum that no third atom bridges at over 80°. Formation energies have the Fermi level at the method's own valence edge, and exchange atoms with α-Ga. They leave out what the glass itself gained, where undoing the defect shows a gain.", "charges_tried": ["−1", "−2", "−3"], "sites": 6, "levels": [{"charges": "−1/−2", "above_valence_edge_in_hse06_ev": {"mean": 2.42, "standard_deviation": 0.15, "sites": 6}, "below_conduction_edge_in_hse06_ev": {"mean": 1.33, "standard_deviation": 0.18, "sites": 6}, "above_valence_edge_by_site_in_hse06_ev": [2.44, 2.7, 2.25, 2.4, 2.37, 2.33], "above_valence_edge_where_all_carriers_are_on_or_beside_the_defect_in_hse06_ev": {"mean": 2.43, "standard_deviation": 0.17, "sites": 5}, "above_valence_edge_in_r2scan_ev": {"mean": 1.32, "standard_deviation": 0.13, "sites": 6}, "notes_on_hse06": ["At 1 of the 6 sites a carrier lies mainly on the film's atoms beyond the defect's first neighbours at charge −2, in a trap that the film has anyway or that the defect made, or the defect has moved."]}, {"charges": "−2/−3", "above_valence_edge_in_hse06_ev": {"mean": 1.93, "standard_deviation": 0.41, "sites": 6}, "below_conduction_edge_in_hse06_ev": {"mean": 1.82, "standard_deviation": 0.42, "sites": 6}, "above_valence_edge_by_site_in_hse06_ev": [1.86, 2.74, 1.73, 1.59, 1.74, 1.91], "above_valence_edge_where_all_carriers_are_on_or_beside_the_defect_in_hse06_ev": {"mean": 1.97, "standard_deviation": 0.45, "sites": 5}, "above_valence_edge_in_r2scan_ev": {"mean": 1.19, "standard_deviation": 0.42, "sites": 6}, "notes_on_hse06": ["At 1 of the 6 sites a carrier lies mainly on the film's atoms beyond the defect's first neighbours at charge −2, in a trap that the film has anyway or that the defect made, or the defect has moved."]}, {"charges": "−1/−3", "above_valence_edge_in_hse06_ev": {"mean": 2.17, "standard_deviation": 0.27, "sites": 6}, "below_conduction_edge_in_hse06_ev": {"mean": 1.58, "standard_deviation": 0.29, "sites": 6}, "above_valence_edge_by_site_in_hse06_ev": [2.15, 2.72, 1.99, 2.0, 2.05, 2.12], "above_valence_edge_in_r2scan_ev": {"mean": 1.26, "standard_deviation": 0.27, "sites": 6}}], "vertical_levels": [{"from_charge": "−2", "to_charge": "−1", "above_valence_edge_in_hse06_ev": {"mean": 0.38, "standard_deviation": 0.06, "sites": 2}, "below_conduction_edge_in_hse06_ev": {"mean": 3.38, "standard_deviation": 0.11, "sites": 2}, "above_valence_edge_by_site_in_hse06_ev": [null, 0.42, 0.33, null, null, null], "notes_on_hse06": ["At 4 of the 6 sites there is no value, as a carrier lay away from the defect, the orbital nearest the gap wasn't the defect's, the changed state wasn't found on it, or a calculation failed. The mean leaves such sites out."]}, {"from_charge": "−2", "to_charge": "−3", "above_valence_edge_in_hse06_ev": {"mean": 3.64, "standard_deviation": 0.61, "sites": 5}, "below_conduction_edge_in_hse06_ev": {"mean": 0.11, "standard_deviation": 0.62, "sites": 5}, "above_valence_edge_by_site_in_hse06_ev": [3.35, 4.64, 3.81, 3.13, null, 3.29], "notes_on_hse06": ["At 2 of the 6 sites it lies within the conduction band.", "At 1 of the 6 sites there is no value, as a carrier lay away from the defect, the orbital nearest the gap wasn't the defect's, the changed state wasn't found on it, or a calculation failed. The mean leaves such sites out."]}, {"from_charge": "−3", "to_charge": "−2", "above_valence_edge_in_hse06_ev": {"mean": 0.7, "standard_deviation": 0.2, "sites": 3}, "below_conduction_edge_in_hse06_ev": {"mean": 3.04, "standard_deviation": 0.25, "sites": 3}, "above_valence_edge_by_site_in_hse06_ev": [null, 0.88, 0.48, null, null, 0.75], "notes_on_hse06": ["At 3 of the 6 sites there is no value, as a carrier lay away from the defect, the orbital nearest the gap wasn't the defect's, the changed state wasn't found on it, or a calculation failed. The mean leaves such sites out."]}], "u_by_charge_in_hse06_ev": {"−2": {"mean": -0.46, "standard_deviation": 0.31, "sites": 5}}, "states_in_hse06": [{"charge": "−1", "sites_by_where_its_carriers_lie": {"on or beside the defect": 6}, "sites_where_it_is_the_lowest_of_the_charges_tried_somewhere_in_the_gap": 6, "sites_by_unpaired_electrons": {"0": 6}, "sites_with_a_new_bond_between_anions": {"O–O": 6}, "formation_energy_in_r2scan_ev": {"mean": 8.25, "standard_deviation": 0.86, "sites": 6}}, {"charge": "−2", "sites_by_where_its_carriers_lie": {"on or beside the defect": 5, "some trapped elsewhere in the film": 1}, "sites_where_it_is_the_lowest_of_the_charges_tried_somewhere_in_the_gap": 1, "sites_by_unpaired_electrons": {"1": 6}, "sites_by_element_with_most_spin": {"O": 6}, "formation_energy_in_r2scan_ev": {"mean": 9.57, "standard_deviation": 0.83, "sites": 6}}, {"charge": "−3", "sites_where_it_is_the_lowest_of_the_charges_tried_somewhere_in_the_gap": 6, "sites_by_unpaired_electrons": {"0": 6}, "formation_energy_in_r2scan_ev": {"mean": 10.76, "standard_deviation": 0.88, "sites": 6}}], "film": {"cells": 6, "atoms_in_a_cell": {"Ga": 42, "O": 63}, "atoms_of_all_its_cells_by_number_of_bonds_in_r2scan": {"Ga": {"4": 111, "5": 120, "6": 21}, "O": {"2": 10, "3": 322, "4": 46}}, "density_in_r2scan_rvv10_g_per_cm3": 5.35, "static_dielectric_constant_in_r2scan": 11.3, "electronic_dielectric_constant_in_r2scan": 3.55, "gap_in_hse06_ev": 3.75, "gap_in_r2scan_ev": 2.55, "cells_found_to_trap_one_hole_stably_with_nothing_added_in_hse06": "6 of 6", "level_of_that_hole_above_valence_edge_in_hse06_ev": {"mean": 0.84, "standard_deviation": 0.19, "sites": 6}, "cells_found_to_trap_one_electron_stably_with_nothing_added_in_hse06": "0 of 6"}, "run_times": ["a batch of r²SCAN relaxations in our DFT code, 117 runs (104 to 105 atoms): 14 to 1,140 s each on 16 vCPUs (AMD EPYC, Intel Xeon).", "a batch of r²SCAN single points in our DFT code, 6 runs (105 atoms): 9 to 13 s each on 16 vCPUs (AMD EPYC).", "a batch of HSE06 relaxations in our DFT code, 43 runs (104 to 105 atoms): 81 to 2,516 s each on 16 vCPUs (AMD EPYC).", "a batch of HSE06 single points in our DFT code, 11 runs (104 to 105 atoms): 29 to 871 s each on 16 vCPUs (AMD EPYC)."]}